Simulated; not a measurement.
{"formula": "CeOsSi3", "space_group": "I4mm", "property": "Mössbauer parameters", "of": {"nucleus": "189Os"}, "method": {"name": "r²SCAN", "program": "dft", "known_error": "These runs use the DFT code's usual PAW data, as the ground state did."}, "notes": ["The parameters are for atoms at rest. Velocities are for the γ ray of 36.2 keV. The coupling is eQVzz, for the ground level's tabulated quadrupole moment Q of +860 mb (Stone, IAEA, INDC(NDS)-0833, 2021).", "The hyperfine field rests on the calculated magnetic order, leaves out its orbital and dipolar parts, which can be as large, and isn't given as a value. It has hardly been tested at this nucleus, and may be several times off.", "The isomer shift is against a source of ¹⁸⁹Ir, from the density at the nucleus by a straight line that is fitted to the measured shifts of 5 sites. So few sites, none of them in an alloy, make the known error itself unsure, and three of them are complex ions, which we calculated in salts of our own choice. We haven't compared this nucleus's calculated couplings with measured ones.", "Spin–orbit coupling is left out, which can move the gradients at and beside Ce and Os. In our tests it moved some heavy elements' by next to nothing, and Bi's in Bi₂Se₃ by over half.", "The gradients are those of the magnetic state, whose order, uneven filling of the orbitals or slight distortion can give a site a gradient or an asymmetry that the structure's symmetry forbids.", "The remaining notes are on the crystal's structure and ground state.", "r²SCAN leaves the 4f electron of trivalent Ce at the Fermi level, which can make an insulator a metal. A partly filled 4f shell has several states in r²SCAN, and a calculation can end in one that is up to 0.1 eV per atom above the lowest.", "r²SCAN can give a metal moments that are too large, or that the real one lacks, and can choose the wrong order."], "caution": "The crystal's structure or ground state is in some doubt; see the notes after the results.", "values": {"sites": {"Os": {"isomer_shift_mm_per_s": -0.53, "quadrupole_coupling_mm_per_s": -7.97, "Vzz_1e21_V_per_m2": -11.2, "asymmetry": 0, "Vzz_axis": "along c (towards a neighbouring Si)", "contact_hyperfine_field_T": null}}}, "structure": {"cell": {"a": 4.211, "c": 9.985}, "sites": [["Ce", "2a", 0, 0, 0], ["Os", "2a", 0, 0, 0.3391], ["Si", "2a", 0, 0, 0.5734], ["Si", "4b", 0, 0.5, 0.2314]], "relaxed_in": "r²SCAN", "starting_structure": "a calculated one from the Materials Project"}, "ground_state": {"method": "r²SCAN", "program": "dft", "energy_above_hull_meV_per_atom": 0, "magnetic_order": "antiferromagnetic", "kind_of_order_is_decided_in_this_method": false}, "notes_on_the_results": {"notes": ["At Os the calculation gives a contact hyperfine field of size 2.9 T.", "By Löwdin's projections in the DFT code, Os's d orbitals hold 7.29 electrons, and dxy + dx²−y² − (dxz + dyz)/2 − dz² is −0.03, with z along the axis of Vzz. These counts move charge from anions to cations, so they compare only between sites with like neighbours, and to about 0.03 electron. A positive imbalance makes Vzz more positive, but uneven p orbitals, which aren't counted, often outweigh it.", "The remaining notes are on the crystal's structure and ground state.", "The magnetic order is undecided, since the lowest states are too close to rank with confidence."]}, "run_times": {"this_property": ["r²SCAN single point with electric field gradients (10 atoms, 2,250 k-points, spin-polarised): 2.5 min on 4 vCPUs (Intel Xeon).", "r²SCAN single point with electric field gradients on a coarser k-mesh as a check (10 atoms, 1,024 k-points, spin-polarised): 2.9 min on 4 vCPUs (Intel Xeon).", "r²SCAN single point (10 atoms, 486 k-points, spin-polarised): 2.6 min on 4 vCPUs (AMD EPYC).", "Together these used 32 vCPU-minutes."]}}